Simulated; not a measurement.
{"formula": "MgTiCo2", "space_group": "Fm-3m", "property": "magnetic moments under pressure", "method": {"name": "r²SCAN, from cells of slightly less and more volume with the shape and atoms relaxed, at 0 K", "program": "dft", "known_error": "In our tests of r²SCAN on three strongly magnetic metals, the net moment's fall with pressure was within 12% of the measured one in two of them, but three times too small in YFe₂, and in 29 crystals whose d ln m/d ln V was 1 or more, another meta-GGA found no magnetic order in half, and typically differed by a factor of two in the rest."}, "notes": ["The remaining notes are on the crystal's structure and ground state.", "r²SCAN puts the magnetic metals Cr, Fe and Co too low in energy beside many of their compounds, so one that has been made can seem unstable, most of all where that element is among its competing phases.", "r²SCAN can give a metal moments that are too large, or that the real one lacks, and can choose the wrong order."], "caution": "The crystal's structure or ground state is in some doubt; see the notes after the results.", "values": {"log_moment_slope_with_log_volume": 2.68, "hydrostatic_bulk_modulus_GPa": 115}, "structure": {"cell": {"a": 5.955}, "sites": [["Mg", "4a", 0, 0, 0], ["Ti", "4b", 0.5, 0.5, 0.5], ["Co", "8c", 0.25, 0.25, 0.25]], "relaxed_in": "r²SCAN", "starting_structure": "a calculated one from the Alexandria database"}, "ground_state": {"method": "r²SCAN", "program": "dft", "energy_above_hull_meV_per_atom": 86, "magnetic_order": "antiferromagnetic"}, "notes_on_the_results": {"notes": ["With 2% less and more volume (steps of 0.02 in ln V), and the shape and atoms relaxed, in the same magnetic order, the pressure changes by +2.41 and −2.20 GPa, which is a bulk modulus of 115 GPa.", "The integral of the spin density's size, which is 0.75 μB per atom, changes by −5.54% when squeezed and by +5.19% when stretched, so d ln m/d ln V is 2.68.", "The remaining notes are on the crystal's structure and ground state.", "Another structure of this formula, one from Alexandria in space group P4/mmm, lies 51 meV per atom below the crystal.", "In its magnetic order, a distortion strains the crystal by up to 1.6%, which is averaged out in the structure that is given."]}, "run_times": {"this_property": ["r²SCAN relaxation in a fixed cell, 5 runs (8 atoms, 768 k-points, spin-polarised, 1 step): 10 to 22 s each on 16 vCPUs, summing to 68 s."]}}